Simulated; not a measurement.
{"formula": "CdZn3Te4", "space_group": "P-43m", "property": "electric field gradients and quadrupole couplings", "method": {"name": "r²SCAN+rVV10", "program": "dft", "known_error": "In our tests on 74 crystals, 83 quadrupole couplings of various elements lay typically 10% from the measured ones, and within 25% four times in five, though small ones can be far off."}, "notes": ["The gradients are for atoms at rest. Vzz is the tensor's principal value of largest size. A coupling is the size of eQVzz/h, for the isotope's tabulated quadrupole moment Q (Stone, IAEA, INDC(NDS)-0833, 2021).", "Spin–orbit coupling is left out, which can move the gradients at and beside Te. In our tests it moved some heavy elements' by next to nothing, and Bi's in Bi₂Se₃ by over half.", "The remaining notes are on the crystal's structure and ground state.", "The gap in r²SCAN+rVV10 is typically 20 to 30% too narrow, by our tests.", "With spin–orbit coupling a gap in r²SCAN+rVV10 is usually too narrow, so it needn't be nearer the real one than the gap without."], "structure": {"cell": {"a": 6.192}, "sites": [["Cd", "1a", 0, 0, 0], ["Zn", "3c", 0, 0.5, 0.5], ["Te", "4e", 0.2598, 0.2598, 0.2598]], "relaxed_in": "r²SCAN+rVV10", "starting_structure": "an ordered model of a disordered alloy, made by putting other elements into a structure from the Materials Project or the Crystallography Open Database and relaxing it with the learned potential PET-OMat"}, "values": {"sites": {"Cd": {"Vzz_1e21_V_per_m2": 0.0}, "Zn": {"Vzz_1e21_V_per_m2": -0.93, "asymmetry": 0.0, "Vzz_axis": "along ⟨100⟩", "isotope": "67Zn", "quadrupole_coupling_size_MHz": 2.73, "highest_NQR_line_MHz": 0.819}, "Te": {"Vzz_1e21_V_per_m2": -4.58, "asymmetry": 0.0}}}, "ground_state": {"method": "r²SCAN+rVV10", "program": "dft", "energy_above_hull_meV_per_atom": 11, "magnetic_order": "none"}, "notes_on_the_results": {"notes": ["Among the atoms of Zn, Vzz lies along 3 different directions."]}, "run_times": {"this_property": ["r²SCAN+rVV10 single point with electric field gradients (8 atoms, 256 k-points): 14 s on 4 vCPUs (AMD EPYC)."]}}